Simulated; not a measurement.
{"formula": "CaCoGa3", "space_group": "C2/m", "property": "magnetic moments under pressure", "method": {"name": "r²SCAN, from cells of slightly less and more volume with the shape and atoms relaxed, at 0 K", "program": "dft", "known_error": "In our tests of r²SCAN on three strongly magnetic metals, the net moment's fall with pressure was within 12% of the measured one in two of them, but three times too small in YFe₂, and in 29 crystals whose d ln m/d ln V was 1 or more, another meta-GGA found no magnetic order in half, and typically differed by a factor of two in the rest."}, "notes": ["The remaining notes are on the crystal's structure and ground state.", "r²SCAN puts the magnetic metals Cr, Fe and Co too low in energy beside many of their compounds, so one that has been made can seem unstable, most of all where that element is among its competing phases.", "r²SCAN can give a metal moments that are too large, or that the real one lacks, and can choose the wrong order."], "caution": "The crystal's structure or ground state is in some doubt; see the notes after the results.", "values": {"log_moment_slope_with_log_volume": 2.83, "hydrostatic_bulk_modulus_GPa": 80.0}, "structure": {"cell": {"a": 11.475, "b": 6.109, "c": 5.02, "beta": 93.24}, "sites": [["Ca", "4i", 0.1546, 0, 0.488], ["Co", "4i", 0.3859, 0, 0.8206], ["Ga", "4e", 0.25, 0.25, 0], ["Ga", "4g", 0, 0.1962, 0], ["Ga", "4i", 0.4088, 0, 0.3385]], "relaxed_in": "r²SCAN", "starting_structure": "a calculated one from the Alexandria database"}, "ground_state": {"method": "r²SCAN", "program": "dft", "energy_above_hull_meV_per_atom": 80, "magnetic_order": "ferromagnetic", "kind_of_order_is_decided_in_this_method": false}, "notes_on_the_results": {"notes": ["With 2% less and more volume (steps of 0.02 in ln V), and the shape and atoms relaxed, in the same magnetic order, the pressure changes by +1.67 and −1.53 GPa, which is a bulk modulus of 80.0 GPa. Each 1% of volume changes a by 0.36%, b by 0.32% and c by 0.32%, and the angles too.", "The integral of the spin density's size, which is 0.26 μB per atom, changes by −6.12% when squeezed and by +5.22% when stretched, so d ln m/d ln V is 2.83. The net moment changes by −0.042 and +0.031 μB per formula unit.", "The remaining notes are on the crystal's structure and ground state.", "The magnetic order is undecided, since the lowest states are too close to rank with confidence."]}, "run_times": {"this_property": ["r²SCAN relaxation in a fixed cell, 9 runs (10 atoms, 576 k-points, spin-polarised): from 67 s (2 steps) to 3.2 min (4 steps) on 16 vCPUs (Intel Xeon), summing to 14 min."]}}